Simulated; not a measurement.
{"formula": "Ce3Pd3Bi4", "space_group": "I-43d", "property": "sound speeds, the Debye temperature, and rough estimates of the thermal conductivity", "method": {"name": "Christoffel's equation for sound, starting from the crystal as relaxed in revPBE", "program": "dft", "run_in": "revPBE", "by_quantity": ["Debye temperature, longitudinal speed of sound, transverse speed of sound: revPBE, from the elastic constants"], "in_general": "The elastic constants, from strained cells in the ground state's own method, give the speeds and the Debye temperature. Cahill's model gives the conductivity of a glass, and Slack's formula a rough one for the crystal, with no scattering calculated and the anharmonicity guessed from Poisson's ratio. In our test on 51 measured crystals, with r²SCAN's elastic constants, Slack's was typically off by a factor of 2.6, either way. The ground state's own program gives the stresses. Our own scripts fit the elastic constants to them, and apply the published formulas."}, "structure": {"cell": {"a": 10.136}, "sites": [["Ce", "12a", 0.375, 0, 0.25], ["Pd", "12b", 0.875, 0, 0.25], ["Bi", "16c", 0.086, 0.086, 0.086]], "relaxed_in": "revPBE", "starting_structure": "a calculated one from the Materials Project"}, "values": {"longitudinal_sound_speed_of_a_polycrystal_in_km/s": 3.24, "shear_sound_speed_of_a_polycrystal_in_km/s": 1.71, "Debye_mean_of_the_sound_speeds_in_km/s": 1.91, "highest_sound_speed_in_any_direction_in_km/s": 3.26, "lowest_sound_speed_in_any_direction_in_km/s": 1.67, "acoustic_impedance_of_a_polycrystal_in_MRayl": 32.5, "Debye_temperature_from_the_elastic_constants_in_K": 192, "least_lattice_thermal_conductivity_at_300_K_by_Cahill's_model_in_W/(m_K)": 0.41, "lattice_thermal_conductivity_at_300_K_by_Slack's_formula_in_W/(m_K)": 1.4}, "notes_on_the_results": {"notes": ["Sound, from the elastic constants by the DFT code's revPBE: in a polycrystal 3.24 km/s lengthwise and 1.71 in shear, from a bulk modulus of 66.4 GPa, a shear modulus of 29.2 GPa and a density of 10.05 g/cm³. Its acoustic impedance is 32.5 MRayl.", "The three waves' speeds in km/s are 3.21, 1.73 and 1.73 along a. Over all directions they range from 1.67 to 3.26.", "Debye temperature: 192 K, from a mean speed of 1.91 km/s, which is over the single crystal's directions and weights the slowest waves most.", "Cahill's model gives 0.41 W/(m K) at 300 K for the conductivity that its lattice would have as a glass, which is roughly the least that it could have.", "Slack's formula gives 1.4 W/(m K) at 300 K, for 20 atoms in the primitive cell and a Grüneisen parameter of 1.82, which is only guessed from Poisson's ratio, 0.31. No scattering of phonons was calculated."]}, "run_times": {"this_calculation": ["revPBE relaxation in a fixed cell for the elastic constants, with its SCF unconverged, 2 runs (20 atoms, 8×8×8 k-mesh, spin-polarised): 46 min each on 32 vCPUs (AMD EPYC).", "revPBE relaxation in a fixed cell for the elastic constants, 4 runs (20 atoms, 8×8×8 k-mesh, spin-polarised): from 58 min to 2.1 h (both of those: 4 steps) on 32 vCPUs (AMD EPYC), summing to 6.0 h.", "revPBE relaxation in a fixed cell for the elastic constants (20 atoms, 8×8×8 k-mesh, spin-polarised, 3 steps): 26 min on 16 vCPUs (Intel Xeon).", "Together these used 248 vCPU-hours."]}}